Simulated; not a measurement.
{"material": "amorphous Si₅₅B₂₄P₂₁ oxide", "nominal_atomic_percent": {"B": 8.04, "O": 66.5, "P": 7.04, "Si": 18.43}, "how_its_cells_were_made": "The learned potential PET-MAD-S 1.6 cooled 6 melts of about 100 atoms (starting temperature 4200 to 4500 K) at 120 K/ps, with its pressure corrected to DFT's, to 45% of their starting temperature, and then to 300 K in a few ps. VASP, in r²SCAN+rVV10 without spin, then relaxed each glass's atoms and volume at 0 K. Springs kept the hot anions from pairing. So fast a quench leaves more disorder than a real glass has, and the composition may really crystallise or unmix.", "cell": "Number 1 of 6. One cell's values scatter about the glass's.", "atoms_in_the_cell": {"B": 9, "O": 69, "P": 7, "Si": 19}, "structure": {"method": "A learned potential's quench, last relaxed in r²SCAN+rVV10 by our DFT code.", "cubic_cell_side_angstrom": 11.144, "positions_angstrom": {"B": [[9.75, 9.92, 5.26], [10.01, 5.69, 7.95], [8.56, 7.79, 4.51], [6.15, 0.11, 3.97], [1.88, 10.04, 2.46], [8.17, 0.28, 2.74], [0.49, 2.51, 5.49], [5.37, 2.97, 10.68], [2.8, 2.18, 4.82]], "O": [[1.33, 5.44, 4.94], [3.57, 2.79, 3.88], [3.0, 10.26, 1.71], [2.09, 9.83, 3.83], [4.67, 8.81, 0.29], [10.79, 1.0, 0.84], [9.16, 8.7, 5.3], [10.9, 0.26, 9.46], [6.58, 9.35, 9.8], [4.71, 5.64, 0.96], [5.5, 1.11, 3.27], [9.06, 11.03, 5.58], [4.04, 2.8, 10.5], [0.65, 7.35, 0.32], [6.22, 6.33, 6.99], [4.18, 7.07, 5.43], [1.79, 7.01, 9.17], [7.12, 5.79, 2.09], [3.84, 5.47, 9.74], [2.81, 6.95, 3.35], [1.55, 0.35, 7.02], [11.11, 10.08, 5.06], [1.46, 2.06, 4.62], [5.0, 8.24, 3.3], [5.98, 3.19, 4.93], [7.63, 0.6, 1.36], [2.23, 9.23, 10.55], [5.6, 3.58, 2.38], [7.83, 1.97, 6.08], [5.74, 8.85, 6.65], [6.58, 11.02, 7.82], [11.05, 5.77, 7.09], [8.86, 9.9, 8.72], [10.33, 2.21, 5.31], [11.11, 8.74, 9.27], [7.8, 0.65, 10.06], [3.3, 1.58, 8.4], [0.5, 5.89, 2.49], [8.54, 7.87, 3.16], [5.75, 11.08, 5.26], [0.65, 9.96, 1.93], [5.93, 6.79, 10.25], [8.44, 1.5, 3.53], [6.08, 1.93, 11.13], [7.19, 10.61, 3.42], [0.51, 7.89, 4.1], [0.88, 3.39, 6.48], [1.9, 8.67, 6.06], [10.71, 2.81, 9.95], [7.24, 8.12, 0.9], [8.8, 6.23, 7.64], [10.09, 5.08, 9.19], [5.93, 4.26, 10.46], [9.85, 9.82, 0.12], [1.77, 1.56, 10.61], [7.98, 6.69, 5.09], [8.45, 2.77, 0.22], [3.45, 1.69, 5.94], [6.01, 3.05, 7.48], [3.92, 0.09, 10.54], [9.41, 6.56, 1.11], [1.42, 4.36, 9.33], [9.4, 10.67, 2.61], [7.75, 4.37, 6.15], [4.01, 10.74, 7.15], [4.9, 5.71, 3.58], [4.07, 7.32, 8.02], [2.58, 5.34, 7.23], [11.13, 4.77, 0.25]], "P": [[6.81, 3.12, 6.27], [5.09, 5.55, 10.6], [4.27, 7.13, 3.89], [2.95, 0.75, 7.12], [1.16, 9.11, 4.89], [0.08, 4.26, 9.92], [7.62, 1.58, 0.19]], "Si": [[7.43, 10.54, 9.09], [6.12, 8.34, 10.93], [10.17, 9.98, 9.67], [1.17, 8.1, 10.13], [8.97, 1.4, 5.04], [5.56, 10.45, 6.7], [3.25, 1.47, 10.02], [5.06, 7.42, 6.77], [8.08, 7.1, 1.84], [5.67, 5.17, 2.26], [10.42, 10.66, 1.41], [0.17, 1.41, 10.51], [10.97, 6.18, 1.05], [2.99, 6.22, 8.51], [7.7, 5.96, 6.49], [1.28, 6.49, 3.75], [5.17, 2.62, 3.64], [3.46, 9.9, 0.21], [1.18, 4.97, 6.49]]}}, "density": {"method": "The volume that VASP's r²SCAN+rVV10 gave after the learned potential's quench.", "known_error": "It was 4% from the measured density (root mean square) in 45 oxide glasses and dense films.", "g_per_cm3": 2.34}, "thermal_conductivity": {"method": "Calculated by the harmonic theory of Allen and Feldman, in r²SCAN+rVV10 without spin, by our plane-wave PAW DFT code. That relaxed the cell's atoms again at its volume, to 0.003 eV/Å, and found its force constants by perturbation theory, at 500 eV and Γ. They were interpolated to 4×4×4 wavevectors, with the long-ranged forces of the Born charges. A mode's diffusivity sums its couplings to the others by the heat flux, and we gave that sum's delta function a Gaussian's standard deviation of 1.5 meV, which is four spacings of the lower half of the modes. The modes have Bose–Einstein statistics, and the structure is frozen at every temperature. Anharmonicity, the long free paths of sound waves, any electrons' heat and a film's interfaces are left out.", "known_error": "It usually reads low, and it failed its check on films. For about 55 bulk oxide glasses at room temperature, it gave a median 0.8 of the measured value, and 0.65 to 1.1 for eight in ten. About a quarter of those were measured as diffusivities, which we multiplied by our own heat capacities. For 19 oxide and nitride films the median was 0.8 too, but that range was 0.5 to 1.6, and it predicted the changes between one laboratory's films no better than assuming none. In–Zn and In–Ga–Zn oxides read 0.45 to 0.75, and no oxide of Hf or Zr could be checked. Other temperatures are nearly unchecked, and the cold values can be much lower still, as Si₃N₄'s was at 100 K.", "at_300_k_w_per_m_k": 0.809, "along_x_y_and_z_at_300_k_w_per_m_k": [0.958, 0.755, 0.713], "by_temperature_w_per_m_k": {"100 K": 0.41, "150 K": 0.561, "200 K": 0.669, "250 K": 0.748, "300 K": 0.809, "400 K": 0.894, "500 K": 0.949, "600 K": 0.987}}, "dielectric_response": {"method": "Perturbation theory in r²SCAN+rVV10 by our DFT code, on a shifted 2×2×2 mesh, with the ions' part from the harmonic modes at Γ. One soft mode can dominate that part in a cell.", "known_error": "These weren't themselves checked against measurements. In 356 oxide cells both constants were a median 2% above those of a method in VASP, whose static constant erred by about 25% against measured oxides. That one was 1.6 to 1.8 times too high for five of nine films with much La or Zr, and only 0.4 to 0.6 of the four highest measured constants, those of Nb₂O₅, SrTa₂O₆, LaLuO₃ and a bismuth borate.", "electronic_dielectric_constant": 2.26, "static_dielectric_constant": 4.29, "mean_born_charges_e": {"B": 2.36, "O": -1.59, "P": 3.46, "Si": 3.37}}, "run_times": ["r²SCAN+rVV10 relaxation, perturbation theory with a field and Allen–Feldman sums in our DFT code (104 atoms): 425 s on 16 vCPUs (AMD EPYC)."]}